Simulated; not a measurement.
{"formula": "CsCo2PdBr8", "space_group": "R-3", "property": "effective masses", "method": {"name": "r²SCAN+U+rVV10 without spin–orbit coupling or phonons, as the bare bands' conductivity masses, averaged over each edge's carriers at 300 K", "program": "The DFT code and BoltzTraP2 26.3.1"}, "notes": ["A carrier's mass is the harmonic mean over directions.", "The distance to the next band is the least at one k-point, among the states within 0.1 eV of the edge.", "The masses are averaged over magnetic domains.", "A density-of-states mass is that of one band with both spins which would hold as many carriers.", "The moments are held in their order, which a real crystal may have lost at 300 K. Another order, even of nearly the same energy, can halve or double a heavy mass.", "These masses can depend strongly on the U, and with the same U two codes differed by a quarter in one of our tests. Real carriers in such a crystal may hop as small polarons, which are left out.", "Coordinates of k are in the reciprocal axes of the conventional cell.", "The remaining notes are on the crystal's structure and ground state.", "r²SCAN+U+rVV10 can choose the wrong magnetic order, or give one to a crystal that really has none."], "caution": "Some of these results are doubtful; see the notes after them.", "structure": {"cell": {"a": 6.537, "c": 28.587}, "sites": [["Cs", "3a", 0, 0, 0], ["Co", "6c", 0, 0, 0.2418], ["Pd", "3b", 0, 0, 0.5], ["Br", "6c", 0, 0, 0.3239], ["Br", "18f", -0.0234, 0.307, 0.4476]], "relaxed_in": "r²SCAN+U+rVV10 (U = 2.3 eV on Co)", "starting_structure": "a calculated one from the Alexandria database"}, "values": {"electron_mass_mₑ": 6.6, "electron_masses_by_direction_mₑ": {"in the ab plane": 5.8, "along c": 9.2}, "electron_density_of_states_mass_mₑ": 4.5, "effective_density_of_conduction_states_at_300_K_per_cm3": 2.4e+20, "conduction_bottom_at": "near k = (0.44, −0.32, 1.23)", "distance_to_the_next_conduction_band_of_its_spin_eV": 1.94, "distance_to_the_conduction_bottom_of_the_other_spin_eV": 0.25, "hole_mass_mₑ": 2.1, "hole_masses_by_direction_mₑ": {"in the ab plane": 2.2, "along c": 1.9}, "hole_density_of_states_mass_mₑ": 1.4, "effective_density_of_valence_states_at_300_K_per_cm3": 4.1e+19, "valence_top_at": "zone-boundary point k = (0, 0, 1.5)", "distance_to_the_next_valence_band_of_its_spin_eV": 0.36, "distance_to_the_valence_top_of_the_other_spin_eV": 0.41}, "ground_state": {"method": "r²SCAN+U+rVV10", "program": "dft", "energy_above_hull_meV_per_atom": 84, "magnetic_order": "ferrimagnetic"}, "notes_on_the_results": {"notes": ["The gap of these bands, 0.29 eV, is well under HSE06's, 1.01, but HSE06 can overstate the gaps of such compounds, so either may be the nearer.", "The real crystal may be a metal, without these band edges.", "The remaining notes are on the crystal's structure and ground state.", "A distortion to a lower symmetry strains the crystal by up to 3.0% and shifts atoms by up to 0.07 Å, which is averaged out in the structure that is given.", "The crystal has moments on Pd, which has no U, and in our tests on such compounds so narrow a gap in r²SCAN+U+rVV10 was typically a seventh of HSE06's."], "on_the_method": {"known_error": "We have no test on magnets or on bands as narrow as its electrons', whose masses depend strongly on the functional and the U, and whose real carriers often hop as small polarons."}}, "run_times": {"this_property": ["r²SCAN+U+rVV10 single point with band energies, 6 runs (12 atoms, 120 k-points, spin-polarised): from 14 s (bands at 1 k-point) to 73 s (bands at 291 k-points) on 16 vCPUs (Intel Xeon), summing to 5.3 min.", "BoltzTraP2, band interpolation and Boltzmann transport (12 atoms, 8 bands, 565 irreducible k-points): 9 s on 4 vCPUs (AMD EPYC).", "Together these used 85 vCPU-minutes."]}}